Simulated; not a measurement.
{"step": "CH2CHCH2* → CH2CHCH* + H*", "face": "NiAl(100)", "about": "Part of a network of reactions for the thermal atomic layer deposition of NiAl on itself. The slab was cut from the crystal at rev-vdW-DF2's lattice (a = 2.881 Å), and is 8.6 Å thick, with its lowest 57% of atoms held and Al outermost. In rev-vdW-DF2 its surface energy is 26% above that of the lowest face that was tried, (110), at chemical potentials midway between those of the film's equilibria with its two neighbouring solids. In rev-vdW-DF2's tests of this slab with Cl, CO and an adatom, a finer k-mesh than the energies' moved an energy of adsorption by up to 0.02 eV (1.4%), a wider cell (where the site was the same) by 0.007 eV (0.4%), and more held layers by 0.03 eV (1.9%), where the percentages are of those energies' mean size.", "method": "Plane-wave PAW DFT in our DFT code. rev-vdW-DF2 made the structures and vibrations, from starts that learned potentials proposed, and r²SCAN+rVV10, optB88-vdW and RPBE are single points on those structures. optB88-vdW is close kin to rev-vdW-DF2, so their agreement shows little, and RPBE has no dispersion, so it binds large fragments too weakly. A star marks what is adsorbed. Each fragment is alone in its cell on a clean face, where a film that grows is crowded and rough. Energies are electronic, with no zero-point energy unless they say so. The slab is Al48Ni36, with its lowest 48 atoms held, in a cell of 1.00 nm² by 25 Å, with a dipole correction. Its k-mesh is 2×2 shifted for structures and 3×3 shifted for energies, which are extrapolated from a Gaussian smearing of 0.2 eV. Each energy had a search for lower electronic states. rev-vdW-DF2's also tested for a magnet, and the other methods have spin only where it found one. Wavenumbers are with the slab held still, so by the reduced mass the stretch of a bond to one of its atoms is too low, by up to about half where that atom is much the lighter. Reactants and products are each at their lowest found, and apart, from runs that aren't among those timed here. Atoms count as bonded within 1.22 times the sum of their covalent radii plus 0.1 Å, and hollows of different stacking aren't told apart.", "search": "The learned potential PET-MAD began 18 scans and 40 guesses with the bonds half made, and refined the lowest, which it also tried at 24 other places. Another learned potential climbed from 32 copies of the lowest tops. DFT tried 4 of the lowest paths, and a lower one may exist. Moves between sites and conformers are taken to be faster than the step. One calculator jumped between all these structures, which is the likely cause of any warning on its trajectory's energy.", "known_errors": ["Against 15 barriers of small molecules on Ru, Rh, Ir and NiAl, derived from measurements (three are those of functionals that match molecular beams, one of them RPBE), the mean absolute error was 0.41 eV (46% of the mean size) in rev-vdW-DF2, 0.50 (55%) in r²SCAN+rVV10, 0.35 (39%) in optB88-vdW and 0.16 (18%) in RPBE. On average rev-vdW-DF2 put the 7 from the gas 0.56 eV (77%) too low, the 5 splittings on the surface 0.29 eV (31%) too low and the 3 recombinations 0.28 eV (22%) too high. In rev-vdW-DF2, 29 differences between them of over 0.2 eV (0.87 on average) were 58% off, and 86% had the right sign. So rev-vdW-DF2 missed our pass mark (0.2 eV and 25%, with differences under 50% off and 85% right in sign). RPBE met it. Trends between faces are barely tested. No measured case had a halogen, a precursor or a large ligand, or was on Mo or a silicide.", "A random 162 steps were searched again on PET-MAD alone, about three times as hard and from another seed. In rev-vdW-DF2 its top was over 0.1 eV lower (about 14% of a typical barrier) in 24, and that much higher in 11. Only 10 of the lower ones were converged saddles that lead to the products, and those were at most 0.5 eV lower.", "As a test of the program alone, VASP made r²SCAN+rVV10 single points on the same structures for 1099 steps of smaller fragments without spin. Its barriers differed from our DFT code's by a mean 0.004 eV (0.6% of their mean size), and by at most 0.03."], "outcome": "The top is a saddle that was converged on DFT's forces, with a negative curvature along its mode. DFT relaxations from its two sides gave the structures before and after it. Those could stop at 0.05 eV/Å, so either may be a shelf and no true minimum.", "top_above_the_reactants_eV": {"rev-vdW-DF2": 1.28, "r²SCAN+rVV10": 1.34, "optB88-vdW": 1.29, "RPBE": 1.29, "range": "0.06 eV, 5% of their mean size (0.06 eV without RPBE)"}, "reaction_energy_eV": {"rev-vdW-DF2": -0.01, "r²SCAN+rVV10": 0.04, "optB88-vdW": -0.06, "RPBE": 0.08, "range": "0.14 eV, of values near zero (0.10 eV without RPBE)", "signs": "differ"}, "rates": {"about": "By transition-state theory, at kT/h over the highest in free energy of the top and the two sides, with no tunnelling, diffusion or count of equivalent paths. Where two fragments meet, a constant is per site, and is to be multiplied by both coverages. The adsorbate's atoms vibrate harmonically on a rigid slab, with imaginary modes and those under 50 cm⁻¹ raised to that, which understates the entropy of what is loosely bound.", "°C": [200, 300, 400], "forward": {"rev-vdW-DF2_zero_point_change_to_the_top_eV": -0.19, "rev-vdW-DF2_prefactor_over_the_top_at_300_°C_per_s": "2.0e+13", "log10_rate_constant_per_s": {"rev-vdW-DF2": [1.6, 3.7, 5.2], "r²SCAN+rVV10": [1.0, 3.2, 4.8], "optB88-vdW": [1.4, 3.6, 5.1], "RPBE": [1.5, 3.6, 5.1], "range": [0.6, 0.5, 0.4], "range_without_RPBE": [0.6, 0.5, 0.4]}}, "backward": {"rev-vdW-DF2_zero_point_change_to_the_top_eV": -0.05, "rev-vdW-DF2_prefactor_over_the_top_at_300_°C_per_s": "3.1e+13", "log10_rate_constant_per_s": {"rev-vdW-DF2": [0.3, 2.6, 4.3], "r²SCAN+rVV10": [0.1, 2.5, 4.2], "optB88-vdW": [-0.5, 2.0, 3.7], "RPBE": [1.1, 3.3, 4.8], "range": [1.6, 1.3, 1.1], "range_without_RPBE": [0.8, 0.6, 0.6]}}}, "in_rev-vdW-DF2": {"apart": {"CH2CHCH2*": "C to 1 Al (×3)", "CH2CHCH*": "C to 2 Al; C to 1 Al (×2)", "H*": "H to 1 Al"}, "along_the_path": {"before": {"eV_against_the_top_on_the_structures_mesh": -1.01, "parting_C6–H7_Å": 1.1, "bonded": "C to 1 Al (×2)"}, "top": {"eV_against_the_top_on_the_structures_mesh": 0.0, "parting_C6–H7_Å": 1.57, "bonded": "C to 1 Al (×2); H to 1 Al"}, "after": {"eV_against_the_top_on_the_structures_mesh": -0.94, "parting_C6–H7_Å": 4.13, "bonded": "C to 1 Al; C to 2 Al; H to 1 Al"}}, "at_the_top": {"bonds_to_the_slab_Å": {"C1–Al(s)": [2.03], "C6–Al(s)": [2.0], "H7–Al(s)": [1.81]}, "own_bonds_Å": {"C1–H2": 1.1, "C1–H3": 1.13, "C1–C4": 1.47, "C4–H5": 1.1, "C4–C6": 1.38, "C6–H8": 1.1}, "bader_charge_e": -1.71, "bader_charges_e": {"C1": -0.61, "H2": 0.0, "H3": -0.04, "C4": -0.03, "H5": 0.01, "C6": -0.66, "H7": -0.4, "H8": 0.01}, "work_function_eV": {"clean": 4.22, "with_it": 4.19}, "largest_move_of_a_slab_atom_Å": 0.12, "wavenumbers_cm-1": "1037i 98 148 170 324 406 437 487 586 699 760 904 968 999 1054 1093 1171 1279 1344 1444 2582 2966 2978 2999", "structure_Å": "C1 0.00 0.00 2.11; H2 -0.76 -0.50 2.73; H3 0.86 -0.73 2.04; C4 0.52 1.23 2.70; H5 0.31 1.41 3.77; C6 1.38 2.08 2.03; H7 2.65 1.26 1.61; H8 1.84 2.89 2.63; Al(s) -0.43 0.03 0.12; Al(s) 1.17 2.41 0.06; Al(s) 3.54 0.77 0.11"}}, "run_times": ["a search for a fragment's poses with the learned potential PET-MAD (92 atoms): 693 s on 16 vCPUs (Intel Xeon).", "a search for a step's saddles with the learned potential PET-MAD (92 atoms): 780 s on 16 vCPUs (AMD EPYC).", "rev-vdW-DF2 search for a saddle and its ends in our DFT code, with the learned potential PET-MAD choosing the steps, 2 runs (92 atoms): 812 to 1,040 s each on 16 vCPUs (Intel Xeon).", "rev-vdW-DF2 relaxation of a slab in our DFT code (84 atoms): 53 s on 16 vCPUs (Intel Xeon).", "rev-vdW-DF2 single point on a slab in our DFT code, with a search for lower electronic states, 3 runs (84 to 92 atoms): 25 to 516 s each on 16 vCPUs (AMD EPYC, Intel Xeon).", "r²SCAN+rVV10 single point on a slab in our DFT code, with a search for lower electronic states, 2 runs (84 to 92 atoms): 85 to 214 s each on 16 vCPUs (AMD EPYC, Intel Xeon).", "optB88-vdW single point on a slab in our DFT code, with a search for lower electronic states, 2 runs (84 to 92 atoms): 37 to 147 s each on 16 vCPUs (AMD EPYC, Intel Xeon).", "RPBE single point on a slab in our DFT code, with a search for lower electronic states, 2 runs (84 to 92 atoms): 58 to 88 s each on 16 vCPUs (Intel Xeon).", "searches for saddles and their ends with a learned potential, and not DFT (92 atoms): 32 s on one shared H100.", "rev-vdW-DF2 force constants of an adsorbate by finite differences in our DFT code, 2 runs (92 atoms): 251 to 255 s each on 16 vCPUs (AMD EPYC)."]}